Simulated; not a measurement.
{"formula": "Mn3Se4", "space_group": "P-1", "property": "plasma frequency and Fermi velocity", "method": {"name": "r²SCAN", "program": "The DFT code and BoltzTraP2 26.3.1", "known_error": "In our tests on 28 metals, its plasma frequencies missed the measured ones by 13% in the median and were mostly too high, most of all in the magnets Fe and FeSn, at 1.7 and 2.6 times the measured."}, "notes": ["BoltzTraP2 interpolated the bands from 1002 irreducible k-points. The sums over the Fermi surface are at 300 K, without spin–orbit coupling. The plasma frequency is Drude's, unscreened. All electrons are taken to have one mean free path λ, which isn't calculated. Correlations that make electrons heavier are left out.", "These are the figures of the magnetic order that is given, and can change much with that order.", "The remaining notes are on the crystal's structure and ground state.", "r²SCAN can give a metal moments that are too large, or that the real one lacks, and can choose the wrong order.", "r²SCAN's large moments on Mn made several metals' volumes over 5% too large in our tests."], "caution": "Some of these results are doubtful; see the notes after them.", "values": {"plasma_frequency_eV": 0.87, "rms_fermi_velocity_1e5_m_per_s": 2.35, "resistivity_times_mean_free_path_1e-16_ohm_m2": 173, "lowest_plasma_frequency_eV": 0.54, "highest_plasma_frequency_eV": 1.17, "resistivity_times_mean_free_path_along_best_axis_1e-16_ohm_m2": 112, "resistivity_times_mean_free_path_along_worst_axis_1e-16_ohm_m2": 320}, "structure": {"cell": {"a": 3.88, "b": 6.433, "c": 6.755, "alpha": 64.99, "beta": 76.11, "gamma": 84.29}, "sites": [["Mn", "1a", 0, 0, 0], ["Mn", "2i", 0.3147, 0.2932, 0.4634], ["Se", "2i", 0.1086, 0.4485, 0.7535], ["Se", "2i", 0.3885, 0.0325, 0.2634]], "relaxed_in": "r²SCAN", "starting_structure": "a calculated one from the Open Quantum Materials Database"}, "ground_state": {"method": "r²SCAN", "program": "dft", "energy_above_hull_meV_per_atom": 24, "magnetic_order": "antiferromagnetic", "kind_of_order_is_decided_in_this_method": false}, "notes_on_the_results": {"notes": ["The plasma frequency is 1.17 eV at 13° from c, 0.77 at 23° from [1−10] and 0.54 at 23° from [110], with a root mean square of 0.87. On their own k-mesh, these sums have 0.11 states per eV and atom at the Fermi level.", "The resistivity times λ is 112 × 10⁻¹⁶ Ω m² at 8° from c, 189 at 26° from [1−10] and 320 at 20° from [110], with a harmonic mean of 173.", "In this method it has few carriers, whose number rests on a slight overlap of the bands, so these figures are only rough.", "The remaining notes are on the crystal's structure and ground state.", "The crystal's relaxation began in space group C2/m with 7 atoms in the primitive cell, and didn't keep that symmetry.", "The magnetic order is undecided, since the lowest states are too close to rank with confidence.", "Against the structure on which the magnetic orders were first compared, the lowest one's relaxation strains the crystal by up to 9.0% and shifts atoms by up to 0.18 Å.", "The ground state's bands, in r²SCAN, touch or overlap only slightly, and that functional can close a real gap."]}, "run_times": {"this_property": ["r²SCAN single point with band energies, 6 runs (14 atoms, 384 k-points, spin-polarised): from 80 s (bands at 136 k-points) to 2.1 min (bands at 320 k-points) on 16 vCPUs (AMD EPYC), summing to 10 min.", "BoltzTraP2, band interpolation and Boltzmann transport, 3 runs (14 atoms, 12 bands): from 4 s (136 irreducible k-points) to 8 s (1,002 irreducible k-points) on 4 vCPUs (AMD EPYC), summing to 17 s.", "Together these used 2.8 vCPU-hours."]}}